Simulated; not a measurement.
{"formula": "SrBe3O4", "space_group": "P-62c", "property": "point defect", "of": {"defect": "interstitial O"}, "method": {"name": "HSE06 supercell at one k-point, with the atoms held where r²SCAN left them after a search in PBEsol, and corrected for its size", "program": "VASP 6.6.1, with our DFT code for the band gap and the permittivities, and pydefect 0.10.1 for the correction"}, "notes": ["Charges from +2 to −2 were calculated, in a supercell of 112 atoms whose images lie 10.0 Å apart. There, at one mean-value k-point, away from Γ, VASP relaxed 16 defect structures with PBEsol, and then, with r²SCAN, the best at each charge that the defect held. A relaxation stops, often at its first step in the second functional, once it is predicted to gain under 4 meV more in the first or 8 meV in the second, and that gain is counted. One that runs out of steps may have up to 50 meV left. The size correction (after Kumagai and Oba) uses a static permittivity of 8.0 to 8.8 by axis.", "Each charge's spin was chosen at a k-point that splits degenerate levels, and in PBEsol unless another came close there, so a higher one may be the true one. Only its likeliest places were calculated, so a lower one may have been missed. Only the nearest neighbours are listed, so longer bonds may be left out.", "The remaining notes are on the crystal's structure and ground state.", "The gap in r²SCAN is typically 20 to 30% too narrow, by our tests."], "caution": "Some of these results are doubtful; see the notes after them.", "values": {"host_band_gap_eV": 5.72, "stable_charges": [1, 0, -2], "further_charges_may_be_stable": true, "transition_levels": [{"charges": "+1/0", "above_valence_band_eV": 0.16, "below_conduction_band_eV": 5.57}, {"charges": "0/-2", "above_valence_band_eV": 2.12, "below_conduction_band_eV": 3.61}]}, "structure": {"cell": {"a": 4.587, "c": 8.917}, "sites": [["Sr", "2c", "1/3", "2/3", 0.25], ["Be", "2a", 0, 0, 0], ["Be", "4f", "1/3", "2/3", 0.5711], ["O", "2d", "2/3", "1/3", 0.25], ["O", "6g", 0.3344, 0, 0]], "relaxed_in": "r²SCAN", "starting_structure": "a measured one from the Crystallography Open Database"}, "ground_state": {"method": "r²SCAN", "program": "our DFT code", "energy_above_hull_meV_per_atom": 0, "magnetic_order": "none"}, "notes_on_the_results": {"notes": ["VASP then ran HSE06 on four of the defect's structures and on the perfect cell, with the atoms held. Those are the states that were stable in r²SCAN or might become so, and the hybrid hasn't tested any other charge. The valence-band top is the perfect cell's highest level, moved by r²SCAN's step from its k-point to the true top, and the gap of 5.7 eV is HSE06's by our DFT code.", "As the Fermi level rises through the gap, the defect's charge goes from +1 to 0, then −2. (+1/0) lies 0.16 eV above the valence-band top and 5.57 eV below the conduction-band bottom. (0/−2) lies 2.12 eV above the valence-band top and 3.61 eV below the conduction-band bottom. It takes more than one electron at once, but there the charge −1 lies 0.05 eV higher, so near that a negative U isn't shown.", "Counting from the valence-band top, the study from r²SCAN's energies, in the same gap, has (+1/0) at 0.34 eV; (0/−1) at 1.94 eV; (−1/−2) at 2.21 eV.", "At a charge of −2, it has 2 Be at 1.67 Å and 3 Sr at 2.49 Å. At a charge of 0, it has 1 O at 1.51 Å. At a charge of +1, with one unpaired electron and 74% of the atoms' spin on two O, it has 1 O at 1.38 Å and 1 Be at 1.63 Å.", "At a charge of +1, HSE06 leaves a force of 2.0 eV/Å, net of any in the perfect cell, on an atom, so that state might gain up to some tenths of an eV by relaxing.", "In the study in r²SCAN, the last hole at a charge of +1 is bound hardly more deeply, if at all, than one that traps itself in the perfect crystal, which gains 0.70 eV with its self-interaction avoided. So it may belong or pass to the host, and that charge may not be stable. HSE06 often makes so wide a gap too narrow, by a few tenths of an eV or, in the widest, by over 2 eV, so levels may lie further from one edge or both than is given, and one just inside the true gap may be missed."], "on_the_method": {"known_error": "This sort of defect wasn't checked systematically, but donors' levels deeper than 0.1 eV were 0.3 eV from measured ones on average, and anion vacancies' 0.5 eV."}}, "run_times": {"this_property": ["Our DFT code, r²SCAN single point (16 atoms, 75 k-points): 10 s on 4 vCPUs (AMD EPYC).", "Our DFT code, HSE06 single point with band energies (16 atoms, 48 k-points, bands at 1 k-point): 12 s on 16 vCPUs (AMD EPYC).", "Our DFT code, r²SCAN single point with band energies (16 atoms, 196 k-points, bands at 4 k-points): 14 s on 4 vCPUs (Intel Xeon).", "Our DFT code, r²SCAN DFPT Γ-point phonons, permittivity and Born charges with their ground state (16 atoms, 75 k-points, further k-points of its own for the field's response): 21 s on 16 vCPUs (AMD EPYC).", "pydefect, finite-size charge corrections, 18 runs: 2 to 3 s each on 4 vCPUs, summing to 48 s.", "Its runs, timed or not, include those on the perfect crystal, and the semilocal search for the defect's structures."]}}